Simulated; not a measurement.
{"formula": "Fr2PaAt6", "space_group": "Fm-3m", "property": "electric field gradients and quadrupole couplings", "method": {"name": "r²SCAN+rVV10", "program": "dft", "known_error": "In our tests on 74 crystals, none a known magnet or with a U, 83 quadrupole couplings lay typically 10% from the measured ones, but small ones can be far off, and in four salts with nearly degenerate d orbitals Fe's Mössbauer splittings were mostly 1.6 to 3 times too large."}, "notes": ["The gradients are for atoms at rest. Vzz is the tensor's principal value of largest size.", "Spin–orbit coupling is left out, which can move the gradients at and beside Pa and At. In our tests it moved some heavy elements' by next to nothing, and Bi's in Bi₂Se₃ by over half.", "We haven't compared a gradient at At with measurement, so the known error doesn't cover it.", "The gradients are those of the magnetic state, whose order, uneven filling of the orbitals or slight distortion can give a site a gradient or an asymmetry that the structure's symmetry forbids. Where it makes a site's atoms differ, the largest is given.", "The remaining notes are on the crystal's structure and ground state.", "Nearly all the compounds of At and Fr from which the hull is built are copies of like elements' compounds, so a missing competing phase is likelier than usual.", "Few compounds of Pa have been made, so a missing competing phase is likelier than usual.", "Spin–orbit coupling, left out unless a result names it, is strong in At. In our r²SCAN tests it raised four astatides' formation energies by 0.2 eV per At atom, lowered KAtF₄'s by as much, and narrowed the astatides' gaps by up to 0.9 eV.", "A partly filled 5f shell has several states in r²SCAN, and a calculation can end in one that is up to 0.1 eV per atom above the lowest, with another gap and another ranking of the magnetic orders.", "With moments on an open 5f shell, the gap in r²SCAN+rVV10 was typically one to two thirds of HSE06's in our tests, both without spin–orbit coupling, which may narrow them.", "With spin–orbit coupling a gap in r²SCAN+rVV10 is usually too narrow, so it needn't be nearer the real one than the gap without.", "r²SCAN+rVV10 can choose the wrong magnetic order, or give one to a crystal that really has none."], "caution": "The crystal's structure or ground state is in some doubt; see the notes after the results.", "values": {"sites": {"Fr": {"Vzz_1e21_V_per_m2": 0.0}, "Pa": {"Vzz_1e21_V_per_m2": null}, "At": {"Vzz_1e21_V_per_m2": 17.2, "asymmetry": 0.0, "Vzz_axis": "along ⟨100⟩ (towards a neighbouring Pa)"}}}, "structure": {"cell": {"a": 12.198}, "sites": [["Fr", "8c", 0.25, 0.25, 0.25], ["Pa", "4a", 0, 0, 0], ["At", "24e", 0.2556, 0, 0]], "relaxed_in": "r²SCAN+rVV10", "starting_structure": "a guess, made by putting other elements into another crystal's structure, with its cell estimated from like compounds, by learned potentials and a fit to DFT's volumes"}, "ground_state": {"method": "r²SCAN+rVV10", "program": "dft", "energy_above_hull_meV_per_atom": 0, "magnetic_order": "antiferromagnetic"}, "notes_on_the_results": {"notes": ["In 10²¹ V/m², Vzz comes out as +0.01 (asymmetry 0.00) at Pa. That isn't given as a value, since the f shell may be partly filled, and this calculation can't be relied on for which of its orbitals are filled.", "Among the atoms of At, Vzz lies along 3 different directions.", "By Löwdin's projections, At's p orbital along the axis of Vzz holds 1.68 electrons, and the two across it 1.82 each on average. These counts move charge from anions to cations, so they compare only between sites with like neighbours, and to about 0.03 electron. In our tests an imbalance of under 0.2 electron followed the gradient poorly.", "The remaining notes are on the crystal's structure and ground state.", "The ground state's moments on protactinium are the spins alone, without the orbital moments that spin–orbit coupling brings. The real moments on protactinium, and their order, may be quite different, or they may vanish.", "The spins lie 8.6 Å or more apart and hardly couple, so they would be paramagnetic at all but the lowest temperatures.", "The ground state's band edges weren't searched for again with spin–orbit coupling, so its gap with that may be too wide."]}, "run_times": {"this_property": ["r²SCAN+rVV10 single point with electric field gradients (18 atoms, 54 k-points, spin-polarised): 67 s on 16 vCPUs (Intel Xeon).", "r²SCAN+rVV10 single point (18 atoms, 54 k-points, spin-polarised): 60 s on 16 vCPUs (Intel Xeon).", "Together these used 34 vCPU-minutes."]}}